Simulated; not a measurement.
{"formula": "TaH", "space_group": "Cccm", "property": "Bader charges", "method": {"name": "r²SCAN, with Bader's analysis of the density", "program": "our DFT code", "known_error": "In our tests on over 100 crystals, our DFT code's and VASP's mean charges of an element differed by 0.01 e in the median, and by about 0.3 e at most, in perchlorates, where our DFT code's match a calculation with all the electrons."}, "notes": ["A Bader charge is not an oxidation state: in a salt it's usually smaller, and in an alloy it also counts how the atoms share the space.", "Our own script averages the atoms' charges, and gives any maximum of the density on a bond between two like atoms of a non-metal or metalloid to those atoms.", "Electrons between the atoms, as in an electride, count as an atom's unless the density has a maximum there.", "The values leave out spin–orbit coupling."], "values": {"mean_charges_e": {"Ta": 0.74, "H": -0.74}, "mean_basin_volumes_Å3": {"Ta": 15.9, "H": 4.5}}, "structure": {"cell": {"a": 3.509, "b": 4.793, "c": 4.851}, "sites": [["Ta", "4e", 0.25, 0.25, 0], ["H", "4a", 0, 0, 0.25]], "relaxed_in": "r²SCAN", "starting_structure": "a calculated one from the Materials Cloud three-dimensional crystals database, as copied in the data set Massive Atomic Diversity"}, "ground_state": {"method": "r²SCAN", "program": "our DFT code", "energy_above_hull_meV_per_atom": 0, "magnetic_order": "none"}, "run_times": {"this_property": ["Our DFT code, r²SCAN single point with Bader charges (4 atoms, 5,324 k-points): 18 s on 4 vCPUs (AMD EPYC)."]}}